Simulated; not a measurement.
{"formula": "La2Mn2Co15", "space_group": "R-3m", "property": "relaxed structure and formation energy", "method": {"name": "r²SCAN", "program": "dft", "known_error": "On magnetic metals in our tests, it missed measured formation enthalpies by 0.08 eV per atom and volumes by 2% on average. Its competing phases and elements may have used any of our builds. Put on one zero, their energies agreed within 0.13 meV per atom in nine of ten, but about one magnetic run in fifty ended in another state."}, "notes": ["A learned potential took the relaxation's first steps, and DFT finished it. No distortion of lower symmetry was looked for, except any that an order of spins or orbitals brings, so the crystal may be unstable against one.", "The hull is built from a list of measured and predicted phases of these elements, in the same method. Most of those were relaxed by a learned potential and then loosely by DFT, which in a few left the potential's cell as it was.", "In our tests the cohesive energies of 22 transition metals missed by 0.4 eV per atom on average, and a compound carries its elements' errors in proportion.", "The states at the Fermi level are averaged over about 0.1 eV.", "A label such as Co1 counts that element's sites, in the structure's order.", "Our list of phases has no other structure of this formula, so none was compared.", "r²SCAN puts the magnetic metals Cr, Fe and Co too low in energy beside many of their compounds, so one that has been made can seem unstable, most of all where that element is among its competing phases. In our tests, the formation energies of CoSb, Co₂P, Zr₂Co, HfCo₂, FeGe, FeSi and Cr₃Si lay about 0.1 to 0.2 eV per atom above measured ones, but those of Pt's alloys with Cr or Fe (CrPt₃, FePt, FePt₃ and Fe₃Pt) lay about as far below.", "r²SCAN can give a metal moments that are too large, or that the real one lacks, and can choose the wrong order."], "structure": {"cell": {"a": 8.479, "c": 12.3}, "sites": [["La", "6c", 0, 0, 0.3506], ["Mn", "6c", 0, 0, 0.1041], ["Co", "9d", 0.5, 0, 0.5], ["Co", "18f", 0.2796, 0, 0], ["Co", "18h", 0.1656, 0.8344, 0.1806]], "relaxed_in": "r²SCAN", "before_relaxation": {"source": "a calculated one from the Alexandria database", "space_group": "R-3m", "cell": {"a": 8.46, "c": 12.318}, "sites": [["La", "6c", 0, 0, 0.3495], ["Mn", "6c", 0, 0, 0.104], ["Co", "9d", 0.5, 0, 0.5], ["Co", "18f", 0.2824, 0, 0], ["Co", "18h", 0.1645, 0.8355, 0.1803]]}}, "values": {"formation_energy_eV_per_atom": -0.023, "energy_above_hull_meV_per_atom": 40, "cohesive_energy_eV_per_atom": 4.51, "band_gap_eV": 0.0, "states_at_fermi_level_per_eV_per_atom": 0.59, "unenhanced_sommerfeld_coefficient_mJ_per_K2_per_mol_of_atoms": 1.39, "density_g_per_cm3": 8.27, "volume_Å3_per_atom": 13.43, "magnetic_order": "ferromagnetic", "kind_of_order_is_decided_in_this_method": true, "net_moment_μB_per_formula_unit": 31.56, "dimensions_of_bonding": 3, "is_polar": false, "nearest_neighbours_Å": {"Co–Co": 2.37, "Mn–Mn": 2.56, "La–Co": 2.97}, "neighbours": {"La": "18 Co at 2.97 to 3.33 Å, 1 Mn at 3.03 Å and 1 La at 3.68 Å", "Mn": "1 Mn at 2.56 Å, 12 Co (3 at 2.57, 3 at 2.61 and 6 at 2.69 Å) and 1 La at 3.03 Å", "Co1": "8 Co (4 at 2.40 and 4 at 2.45 Å), 2 Mn at 2.57 Å and 2 La at 3.33 Å [icosahedron]", "Co2": "8 Co at 2.37 to 2.65 Å, 2 Mn at 2.69 Å and 2 La at 3.09 Å [distorted icosahedron]", "Co3": "8 Co at 2.45 to 2.65 Å, 1 Mn at 2.61 Å and 3 La (1 at 2.97, 1 at 3.18 and 1 at 3.21 Å) [distorted icosahedron]"}, "lowest_mixture_of_other_formulas": [{"formula": "LaCo13", "space_group": "Fm-3c", "share_of_atoms": 0.368, "formation_energy_eV_per_atom": -0.012, "structure_is_from": "the Materials Project"}, {"formula": "LaCo3", "space_group": "R-3m", "share_of_atoms": 0.316, "formation_energy_eV_per_atom": -0.036, "structure_is_from": "Alexandria"}, {"formula": "MnCo2", "space_group": "Cmmm", "share_of_atoms": 0.316, "formation_energy_eV_per_atom": -0.151, "structure_is_from": "our own calculations"}], "energy_above_that_mixture_meV_per_atom": 40}, "notes_on_the_results": {"notes": ["The formation energy is relative to double hcp La, antiferromagnetic δ-Mn (lower in r²SCAN than its usual form) and ferromagnetic fcc Co (lower in r²SCAN than its usual form).", "The relaxed crystal is itself among the listed phases, one from Alexandria."]}, "run_times": {"relaxation_and_ground_state": ["The learned potential PET-OMat, first guess at the structure, which DFT may not use (19 atoms): 10 s on 4 vCPUs (Intel Xeon).", "r²SCAN single point (19 atoms, 50 k-points, spin-polarised): 42 s on 4 vCPUs (Intel Xeon).", "r²SCAN single point, 12 runs (spin-polarised): from 14 s (19 atoms, 400 k-points) to 59 s (38 atoms, 108 k-points, light settings) on 16 vCPUs, summing to 6.7 min.", "r²SCAN relaxation, 3 runs (19 atoms, 175 k-points, spin-polarised): from 58 s (5 steps) to 92 s (7 steps) on 16 vCPUs (Intel Xeon), summing to 3.9 min.", "r²SCAN single point (19 atoms, 6×6×6 k-mesh, spin-polarised, light settings): 5.7 min on 16 vCPUs (Intel Xeon).", "r²SCAN single point with band energies (19 atoms, 400 k-points, bands at 110 k-points, spin-polarised): 76 s on 16 vCPUs (Intel Xeon).", "Together these used 4.7 vCPU-hours."]}}